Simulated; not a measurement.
{"formula": "Ca16PdAl12", "space_group": "Cm", "property": "Bader charges", "method": {"name": "r²SCAN, with Bader's analysis of the density", "program": "our DFT code", "known_error": "In our tests on over 100 crystals, our DFT code's and VASP's mean charges of an element differed by 0.01 e in the median, and by about 0.3 e at most, in perchlorates, where our DFT code's match a calculation with all the electrons."}, "notes": ["Sites are numbered by element in the order of the structure's list, and are given only where an element's atoms differ by 0.05 e or more.", "A Bader charge is not an oxidation state: in a salt it's usually smaller, and in an alloy it also counts how the atoms share the space.", "Our own script averages the atoms' charges, and gives any maximum of the density on a bond between two like atoms of a non-metal or metalloid to those atoms.", "Electrons between the atoms, as in an electride, count as an atom's unless the density has a maximum there.", "The remaining notes are on the crystal's structure and ground state.", "r²SCAN can give a metal moments that are too large, or that the real one lacks, and can choose the wrong order."], "caution": "The crystal's structure or ground state is in some doubt; see the notes after the results.", "structure": {"cell": {"a": 11.679, "b": 15.108, "c": 9.983, "beta": 116.41}, "sites": [["Ca", "2a", 0, 0, 0], ["Ca", "2a", 0.0394, 0, 0.6554], ["Ca", "2a", 0.283, 0, 0.2871], ["Ca", "2a", 0.6312, 0, 0.384], ["Ca", "4b", 0.0244, 0.3845, 0.995], ["Ca", "4b", 0.209, 0.1909, 0.6556], ["Ca", "4b", 0.3066, 0.3097, 0.9917], ["Ca", "4b", 0.3237, 0.3313, 0.4134], ["Ca", "4b", 0.4796, 0.1996, 0.2873], ["Ca", "4b", 0.4905, 0.1162, 0.6314], ["Pd", "2a", 0.2305, 0, 0.5418], ["Al", "2a", 0.7012, 0, 0.8773], ["Al", "2a", 0.8161, 0, 0.1891], ["Al", "4b", 0.0084, 0.1929, 0.8198], ["Al", "4b", 0.0495, 0.0921, 0.3281], ["Al", "4b", 0.1411, 0.1892, 0.1426], ["Al", "4b", 0.2401, 0.0968, 0.9792], ["Al", "4b", 0.2889, 0.4078, 0.6968]], "relaxed_in": "r²SCAN", "starting_structure": "a calculated one from the Alexandria database"}, "values": {"mean_charges_e": {"Ca": 1.09, "Pd": -2.33, "Al": -1.25}, "charges_of_unlike_sites_e": {"Ca1": 1.28, "Ca2": 1.3, "Ca3": 0.66, "Ca4": 0.84, "Ca5": 1.21, "Ca6": 1.26, "Ca7": 1.26, "Ca8": 1.15, "Ca9": 0.65, "Ca10": 1.12, "Al1": -1.49, "Al2": -1.26, "Al3": -1.37, "Al4": -0.68, "Al5": -1.43, "Al6": -1.23, "Al7": -1.44}, "mean_basin_volumes_Å3": {"Ca": 19.2, "Pd": 43.2, "Al": 36.5}}, "ground_state": {"method": "r²SCAN", "program": "our DFT code", "energy_above_hull_meV_per_atom": 103, "magnetic_order": "ferromagnetic", "kind_of_order_is_decided_in_this_method": false}, "notes_on_the_results": {"notes": ["The remaining notes are on the crystal's structure and ground state.", "The magnetic order is undecided, since no order with opposed spins was tried."]}, "run_times": {"this_property": ["Our DFT code, r²SCAN single point with Bader charges (29 atoms, 144 k-points, spin-polarised): 8.3 min on 32 vCPUs (AMD EPYC).", "Our DFT code, r²SCAN single point with Bader charges (29 atoms, 144 k-points, spin-polarised): 11 min on 16 vCPUs (Intel Xeon).", "Together these used 7.5 vCPU-hours."]}}